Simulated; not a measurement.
{"material": "amorphous Sn₄₆In₂₄Ge₂₂Al₈ oxide", "nominal_atomic_percent": {"Al": 2.82, "Ge": 7.75, "In": 8.45, "O": 64.79, "Sn": 16.2}, "how_its_cells_were_made": "The learned potential PET-MAD-S 1.6 cooled 6 melts of about 100 atoms (starting temperature 3500 to 3900 K) at 76 to 86 K/ps, with its pressure corrected to DFT's, to 45% of their starting temperature, and then to 300 K in a few ps. VASP, in r²SCAN+rVV10 without spin, then relaxed each glass's atoms and volume at 0 K. Springs kept the hot anions from pairing. So fast a quench leaves more disorder than a real glass has, and the composition may really crystallise or unmix.", "cell": "Number 4 of 6. One cell's values scatter about the glass's.", "atoms_in_the_cell": {"Al": 4, "Ge": 7, "In": 8, "O": 64, "Sn": 16}, "structure": {"method": "A learned potential's quench, last relaxed in r²SCAN+rVV10 by our DFT code.", "cubic_cell_side_angstrom": 10.961, "positions_angstrom": {"Al": [[6.69, 10.8, 0.27], [7.83, 10.77, 3.37], [3.76, 0.41, 10.07], [4.66, 8.63, 10.44]], "Ge": [[9.85, 4.02, 2.8], [6.35, 1.73, 8.96], [1.35, 0.58, 4.44], [3.82, 8.1, 2.05], [1.32, 9.72, 7.17], [10.45, 7.08, 4.07], [10.35, 2.86, 5.45]], "In": [[7.09, 6.73, 5.44], [9.21, 0.44, 6.74], [8.84, 4.35, 8.01], [3.79, 9.14, 5.33], [8.94, 1.65, 0.87], [3.67, 4.44, 1.39], [1.58, 8.41, 10.46], [5.82, 0.66, 5.61]], "O": [[8.75, 3.59, 1.53], [8.52, 10.32, 0.22], [9.34, 0.35, 2.57], [5.51, 8.5, 1.17], [4.84, 2.39, 6.26], [7.24, 1.4, 10.44], [10.24, 5.97, 7.43], [9.87, 4.56, 9.93], [7.73, 5.8, 9.06], [9.29, 7.9, 9.31], [4.92, 7.32, 9.24], [4.34, 6.3, 2.18], [3.23, 7.64, 0.39], [7.57, 4.91, 6.34], [0.35, 6.61, 10.77], [1.86, 3.97, 0.49], [4.94, 5.14, 8.02], [2.65, 8.43, 7.06], [7.37, 7.84, 7.16], [1.17, 0.45, 2.73], [9.9, 5.79, 2.97], [7.11, 6.13, 0.5], [9.16, 3.44, 4.33], [5.26, 4.53, 4.84], [3.38, 9.67, 9.79], [5.07, 10.26, 4.14], [0.84, 6.75, 5.09], [2.6, 1.65, 4.97], [6.34, 6.79, 3.6], [10.62, 9.4, 6.47], [1.01, 3.41, 8.58], [8.04, 9.03, 3.01], [1.72, 0.38, 7.78], [9.4, 2.61, 6.93], [5.11, 9.98, 6.81], [10.94, 8.47, 3.15], [1.86, 10.11, 5.35], [1.97, 6.01, 8.45], [7.83, 0.22, 5.08], [6.19, 9.59, 9.88], [7.0, 0.71, 7.64], [4.94, 0.33, 0.42], [0.41, 3.17, 2.78], [0.79, 3.8, 5.69], [5.42, 1.82, 3.7], [6.85, 3.32, 8.42], [10.86, 1.82, 0.13], [3.35, 9.82, 2.05], [4.9, 4.22, 10.77], [0.61, 9.06, 8.76], [0.11, 9.66, 0.33], [9.11, 7.37, 5.23], [3.05, 4.47, 3.46], [4.68, 1.38, 8.95], [2.3, 1.23, 10.59], [8.97, 7.69, 1.11], [6.73, 0.22, 2.05], [10.77, 1.13, 5.26], [3.25, 7.83, 3.76], [3.39, 2.17, 2.13], [8.61, 9.8, 7.96], [10.07, 0.68, 8.8], [3.01, 5.56, 6.06], [4.92, 7.23, 5.9]], "Sn": [[9.81, 9.84, 9.67], [9.1, 6.34, 10.57], [1.44, 2.04, 1.45], [0.95, 4.88, 9.94], [9.81, 9.43, 1.88], [1.08, 5.5, 6.59], [3.92, 2.92, 4.35], [0.87, 1.54, 9.19], [4.09, 6.07, 4.26], [9.45, 7.89, 7.23], [5.86, 4.0, 6.71], [4.65, 0.39, 2.42], [7.11, 7.51, 1.97], [5.94, 5.54, 9.83], [6.61, 9.53, 7.95], [3.76, 6.74, 7.58]]}}, "density": {"method": "The volume that VASP's r²SCAN+rVV10 gave after the learned potential's quench.", "known_error": "It was 4% from the measured density (root mean square) in 45 oxide glasses and dense films.", "g_per_cm3": 5.62}, "thermal_conductivity": {"method": "Calculated by the harmonic theory of Allen and Feldman, in r²SCAN+rVV10 without spin, by our plane-wave PAW DFT code. That relaxed the cell's atoms again at its volume, to 0.003 eV/Å, and found its force constants by perturbation theory, at 500 eV and Γ. They were interpolated to 4×4×4 wavevectors, with the long-ranged forces of the Born charges. A mode's diffusivity sums its couplings to the others by the heat flux, and we gave that sum's delta function a Gaussian's standard deviation of 1.1 meV, which is four spacings of the lower half of the modes. The modes have Bose–Einstein statistics, and the structure is frozen at every temperature. Anharmonicity, the long free paths of sound waves, any electrons' heat and a film's interfaces are left out.", "known_error": "It usually reads low, and it failed its check on films. For about 55 bulk oxide glasses at room temperature, it gave a median 0.8 of the measured value, and 0.65 to 1.1 for eight in ten. About a quarter of those were measured as diffusivities, which we multiplied by our own heat capacities. For 19 oxide and nitride films the median was 0.8 too, but that range was 0.5 to 1.6, and it predicted the changes between one laboratory's films no better than assuming none. In–Zn and In–Ga–Zn oxides read 0.45 to 0.75, and no oxide of Hf or Zr could be checked. Other temperatures are nearly unchecked, and the cold values can be much lower still, as Si₃N₄'s was at 100 K.", "at_300_k_w_per_m_k": 0.66, "along_x_y_and_z_at_300_k_w_per_m_k": [0.589, 0.648, 0.745], "by_temperature_w_per_m_k": {"100 K": 0.361, "150 K": 0.478, "200 K": 0.56, "250 K": 0.619, "300 K": 0.66, "400 K": 0.713, "500 K": 0.742, "600 K": 0.76}}, "dielectric_response": {"method": "Perturbation theory in r²SCAN+rVV10 by our DFT code, on a shifted 2×2×2 mesh, with the ions' part from the harmonic modes at Γ. One soft mode can dominate that part in a cell.", "known_error": "These weren't themselves checked against measurements. In 356 oxide cells both constants were a median 2% above those of a method in VASP, whose static constant erred by about 25% against measured oxides. That one was 1.6 to 1.8 times too high for five of nine films with much La or Zr, and only 0.4 to 0.6 of the four highest measured constants, those of Nb₂O₅, SrTa₂O₆, LaLuO₃ and a bismuth borate.", "electronic_dielectric_constant": 3.75, "static_dielectric_constant": 10.5, "mean_born_charges_e": {"Al": 2.87, "Ge": 3.51, "In": 3.3, "O": -1.96, "Sn": 3.93}}, "run_times": ["r²SCAN+rVV10 relaxation, perturbation theory with a field and Allen–Feldman sums in our DFT code (99 atoms): 590 s on 16 vCPUs (AMD EPYC)."]}